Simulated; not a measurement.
{"formula": "Tl10Hg3Cl16", "space_group": "I4/m", "property": "vacancy", "of": {"defect": "Tl vacancy", "site": ["Tl", "16i", 0.1326, 0.3363, 0.4105], "charge": 0}, "method": {"name": "r²SCAN+rVV10 supercell, relaxed in a fixed cell", "program": "dft", "known_error": "In 25 pure metals the vacancy's energy was 0.3 eV from the measured one on average and up to 1.1 eV off, and five vacancies other than O's in compounds with a gap were 0.2 to 1.1 eV too low; no alloy or metallic compound was checked, and of magnetic compounds only two oxides, whose O vacancies were 0.3 and 0.9 eV too high."}, "notes": ["It is in a supercell of 87 atoms that repeats every 11.7 Å.", "In the compound the chemical potential of Tl is at most its element's, and wherever it is lower, the vacancy costs less by as much.", "Only the neutral defect was calculated, though in a crystal with a gap a charged one may cost less.", "An element's sites are numbered in the order in which the structure lists them.", "The values leave out spin–orbit coupling.", "The remaining notes are on the crystal's structure and ground state.", "Without spin–orbit coupling, the gap in r²SCAN+rVV10 of a halide of Tl or Pb is typically about 10% too narrow."], "caution": "Some of these results are doubtful; see the notes after them.", "structure": {"cell": {"a": 8.306, "c": 23.699}, "sites": [["Tl", "4e", 0, 0, 0.2632], ["Tl", "16i", 0.1326, 0.3363, 0.4105], ["Hg", "2a", 0, 0, 0], ["Hg", "4d", 0, 0.5, 0.25], ["Cl", "4e", 0, 0, 0.1002], ["Cl", "4e", 0, 0, 0.3993], ["Cl", "8h", 0.1512, 0.3257, 0], ["Cl", "16i", 0.173, 0.665, 0.3148]], "relaxed_in": "r²SCAN+rVV10", "starting_structure": "a calculated one from the Materials Project"}, "values": {"formation_energy_with_its_atom_put_in_its_element_eV": 2.76, "the_same_with_no_atom_moved_eV": 3.1, "element_as": "hcp Tl (space group P6_3/mmc)", "change_of_net_moment_muB": 1.0}, "ground_state": {"method": "r²SCAN+rVV10", "program": "dft", "energy_above_hull_meV_per_atom": 9, "magnetic_order": "none"}, "notes_on_the_results": {"notes": ["Of the sites that DFT relaxed, the cheapest is Tl2.", "Relaxing moves the nearest atoms: 8 Cl by between 0.04 Å inwards and 0.10 Å outwards; 1 Tl by 0.30 Å inwards. The distances that shorten by 0.4 Å or more, to under 3.6 Å, are 1 Cl–Tl from 3.32 to 2.76 Å and 1 Cl–Tl from 3.40 to 2.98 Å. One further Tl atom moves by 0.6 Å.", "The crystal's gap in r²SCAN+rVV10 is 2.70 eV, and the vacancy leaves 1.0 empty states in it, about 0.5 eV above the valence band.", "Many real oxides, nitrides and halides trap a hole on one or two anions beside a cation's vacancy, and a functional without exact exchange tends to spread it. So such a vacancy's empty levels may lie much deeper in the gap, and nothing here shows that it is a shallow acceptor.", "A learned potential (PET-OMat) gave DFT its first guesses, and found no other low minimum by pushing the atoms around this vacancy. From the undistorted crystal, DFT reached the same energy. Also relaxed: Tl1, 0.22 eV higher (its largest move is Hg's 0.37 Å)."]}, "run_times": {"this_property": ["The learned potential PET-OMat, relaxations of a supercell with a vacancy (86 atoms, 2 defect positions): 58 s on 16 vCPUs (Intel Xeon).", "r²SCAN+rVV10 relaxation in a fixed cell, 7 runs (3 k-points): from 61 s (87 atoms, 7 steps) to 2.6 min (86 atoms, 11 steps) on 16 vCPUs (Intel Xeon), summing to 12 min.", "r²SCAN+rVV10 single point, 15 runs: from 12 s (29 atoms, 9 k-points) to 2.8 min (86 atoms, 12 k-points, spin-polarised) on 16 vCPUs, summing to 17 min.", "Together these used 8.1 vCPU-hours.", "Its runs, timed or not, include those on the perfect crystal, but not any shared ones behind its element's energy."]}}